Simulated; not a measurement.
{"formula": "Np(PO4)F2", "space_group": "Pmmn", "property": "magnetic ground state among collinear orders", "method": {"name": "r²SCAN+rVV10", "program": "dft", "known_error": "On compounds of Ce, Yb and the actinides in our tests, it told rightly whether a magnet has a net moment or is an antiferromagnet in 29 of 41, and gave moments to 30 of 43 that have no magnetic order."}, "notes": ["The moments are spins alone, and a site's is that within a sphere whose radius is about 0.4 of its atom's shortest bond.", "The values with spin–orbit coupling rest on a further run, with no atom moved and the spins started along c. All the others leave it out. A small change in an actinide's spin doesn't show that the coupling matters little.", "A partly filled 5f shell has several states in r²SCAN, and a calculation can end in one that is up to 0.1 eV per atom above the lowest, with another gap and another ranking of the magnetic orders.", "The moments on neptunium are the spins alone, without the orbital moment, which opposes the spin and is usually as large or larger. The real moments on neptunium, and their order, may be quite different, or they may vanish.", "r²SCAN puts the filled 5f levels of neptunium too high and the empty ones too low, so the real gap may be much wider than r²SCAN's, as it was by 1.5 to 2 eV in our tests of three dioxides.", "With spin–orbit coupling a gap in r²SCAN+rVV10 is usually too narrow, so it needn't be nearer the real one than the gap without."], "caution": "Some of these results are doubtful; see the notes after them.", "structure": {"origin_choice": 2, "cell": {"a": 5.522, "b": 6.891, "c": 7.066}, "sites": [["Np", "2a", 0.25, 0.25, 0.2455], ["P", "2b", 0.25, 0.75, 0.0955], ["O", "4e", 0.25, 0.5679, 0.2163], ["O", "4f", 0.5232, 0.25, 0.0336], ["F", "4f", -0.0007, 0.25, 0.4508]], "relaxed_in": "r²SCAN+rVV10", "starting_structure": "a calculated one from the Alexandria database"}, "values": {"magnetic_order": "ferromagnetic", "kind_of_order_is_decided_in_this_method": false, "net_moment_μB_per_formula_unit": 2.0, "magnetisation_T": 0.17, "site_moments_μB": {"Np": 1.73, "F": -0.04}, "with_spin_orbit": {"sizes_of_spin_moments_μB": {"Np": 1.62}, "net_spin_moment_μB_per_formula_unit": 1.9}, "without_it_on_the_same_k_points": {"sizes_of_spin_moments_μB": {"Np": 1.73}, "net_spin_moment_μB_per_formula_unit": 2.0}, "list_of_orders": [{"order": "parallel spins", "energy_meV_per_magnetic_atom": 0}, {"order": "spins opposed in none of the Np–Np pairs at 5.52 Å, none at 5.62 Å, all at 5.69 Å and all at 7.07 Å", "energy_meV_per_magnetic_atom": 0.0}, {"order": "spins opposed in none of the Np–Np pairs at 5.52 Å, half at 5.62 Å, half at 5.69 Å and all at 7.07 Å", "energy_meV_per_magnetic_atom": 1.6}, {"order": "spins opposed in all of the Np–Np pairs at 5.52 Å, half at 5.62 Å, half at 5.69 Å and none at 7.07 Å", "energy_meV_per_magnetic_atom": 1.7}]}, "ground_state": {"method": "r²SCAN+rVV10", "program": "dft", "energy_above_hull_meV_per_atom": 78}, "notes_on_the_results": {"notes": ["By their coarse meshes of k-points, the list's energies can be several meV off.", "The magnetic order is undecided, since the lowest states are too close to rank with confidence. One of them has opposed spins and no net moment, and the values are for another.", "This is the lowest state found from 11 collinear starts. The list's distances and energies, per Np, are from rougher runs with fewer k-points, on the structure relaxed from parallel spins. With the full k-points, and relaxed only where that promised a gain, the best other state lies within 0.1 meV per Np of it. In the rougher runs, an opposed order at +1.8 meV per Np has a gap in r²SCAN+rVV10 that is 0.20 eV wider than parallel spins'. The list leaves out further states, from +1.7 up.", "A run with spin–orbit coupling can settle in several states, so it was started both afresh and from the saved density of a run without the coupling. The two ended 4 meV per Np atom apart, which is too close to rank. The values with the coupling are those of the start from the density, and the fresh start had a gap of 0.91 eV. These starts can't rule out a still lower state. Each run that read the density was on the DFT code, and its time includes a repeat of the run that saved it."]}}